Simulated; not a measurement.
{"formula": "CuGaCr4S8", "space_group": "F-43m", "property": "altermagnetism and spin splitting", "method": {"name": "r²SCAN", "program": "dft", "known_error": "Its classing of a given order agreed with a second analysis for all 137 antiferromagnets in our tests, so it is as sure as the calculated order and structure."}, "notes": ["In the calculated order, spins are parallel out to 3.42 Å, and opposed in 2/3 of the Cr–Cr pairs at 3.61 Å. The real crystal's pattern can be another.", "The remaining notes are on the crystal's structure and ground state.", "r²SCAN can choose the wrong magnetic order, or give one to a crystal that really has none."], "caution": "The crystal's structure or ground state is in some doubt; see the notes after the results.", "values": {"is_altermagnet": false, "largest_spin_moment_within_a_sphere_μB": 2.73, "best_other_order_less_best_altermagnet_meV_per_magnetic_atom": -23}, "measured": ["Measured: ordered moment 2.47 μB (for Cr, 2 K, powder neutron diffraction)."], "structure": {"cell": {"a": 9.942}, "sites": [["Cu", "4a", 0, 0, 0], ["Ga", "4c", 0.25, 0.25, 0.25], ["Cr", "16e", 0.6283, 0.6283, 0.6283], ["S", "16e", 0.3831, 0.3831, 0.3831], ["S", "16e", 0.8669, 0.8669, 0.8669]], "relaxed_in": "r²SCAN", "starting_structure": "a calculated one from the Materials Project"}, "ground_state": {"method": "r²SCAN", "program": "dft", "energy_above_hull_meV_per_atom": 0, "magnetic_order": "antiferromagnetic"}, "notes_on_the_results": {"notes": ["It isn't an altermagnet, since a translation takes one spin's atoms to the other's, which makes the two spins' bands the same at every k-point. Of the orders that were searched, the best altermagnet lies 23 meV per Cr higher. That compares the best order of each sort on the structure and k-points of the search's rougher runs, and so leaves out what each gains by relaxing.", "The remaining notes are on the crystal's structure and ground state.", "Without a U, the gap in r²SCAN of a compound with moments on an open d shell can be several times too narrow."]}}